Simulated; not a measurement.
{"formula": "Ba2MgGa2As4", "space_group": "C2/m", "property": "band gap", "method": {"name": "HSE06, without phonons or spin–orbit coupling, but for the values that name the coupling", "program": "dft", "known_error": "In our tests on 27 semiconductors to which it gave under 1 eV, HSE06 missed the measured gap by 0.2 eV on average."}, "notes": ["HSE06's band edges were sought on its k-mesh, at points where the ground state's bands lie at or near their edges, and where its own levels pointed to a narrower gap. So a place that symmetry doesn't fix is usually taken from those bands, and is only rough.", "Coordinates of k are in the reciprocal axes of the conventional cell."], "values": {"band_gap_eV": 0.46, "gap_type": "indirect", "valence_top_at": "near k = (0, 0.36, 0)", "conduction_bottom_at": "near k = (0.77, 0, −0.4)", "least_direct_gap_eV": 0.79, "least_direct_gap_at": "zone-boundary point k = (1, 0, −0.5)", "band_gap_with_spin_orbit_eV": 0.46}, "structure": {"cell": {"a": 15.852, "b": 4.05, "c": 7.523, "beta": 108.85}, "sites": [["Ba", "4i", 0.1227, 0, 0.5479], ["Mg", "2a", 0, 0, 0], ["Ga", "4i", 0.334, 0, 0.0171], ["As", "4i", 0.2132, 0, 0.1899], ["As", "4i", 0.4831, 0, 0.2358]], "relaxed_in": "r²SCAN+rVV10", "starting_structure": "a calculated one from the Alexandria database"}, "ground_state": {"method": "r²SCAN+rVV10", "program": "dft", "energy_above_hull_meV_per_atom": 64, "band_gap_eV": 0.17, "magnetic_order": "none"}, "notes_on_the_results": {"notes": ["Spin–orbit coupling doesn't change the gap in r²SCAN on this structure, and so is taken not to change HSE06's."]}, "run_times": {"this_property": ["HSE06 single point with band energies, 4 runs (9 atoms, 80 k-points): from 28 s (bands at 10 k-points) to 30 s (bands at 5 k-points) on 16 vCPUs (AMD EPYC), summing to 1.9 min.", "r²SCAN single point, 2 runs (9 atoms): 9 s (48 k-points) and 15 s (160 k-points) on 4 vCPUs (AMD EPYC).", "r²SCAN single point with band energies (9 atoms, 96 k-points, bands at 178 k-points): 15 s on 16 vCPUs (AMD EPYC).", "r²SCAN single point with band energies, 2 runs (9 atoms, 96 k-points): 19 s (bands at 30 k-points) and 21 s (bands at 52 k-points) on 4 vCPUs (AMD EPYC).", "r²SCAN+SOC single point with band energies (9 atoms, 80 k-points, with a search for the band edges over many further k-points): 27 s on 16 vCPUs (AMD EPYC).", "Together these used 46 vCPU-minutes.", "Of these, the runs added for a study of the band edges with spin–orbit coupling (methods run: r²SCAN, r²SCAN+SOC) used 15 vCPU-minutes.", "A calculation may also rest on runs that weren't added for it."]}}